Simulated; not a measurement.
{"formula": "Ca2ThSi8O20", "space_group": "I422", "property": "Raman spectrum", "method": {"name": "harmonic modes at Γ, from force constants, Born charges and Raman tensors by perturbation theory in r²SCAN, with Placzek's formula for a powder's areas at 532 nm and 300 K, off resonance", "program": "The DFT code, with our own scripts for the modes, their symmetries and their areas", "known_error": "In our tests on 40 insulators, half of 110 measured Raman lines were met within 1.4%, and nine in ten within 7%; the line of largest area was the one that is measured strongest in 8 of 10 crystals (whose spectra we took from memory), and no efficiency was set against a measured one."}, "notes": ["Strongest means of largest area. Widths aren't calculated, and a narrow line may stand taller.", "Only a few kinds of bond are examined in naming a mode's motion, so it may also stretch others.", "The vibrations are calculated without spin–orbit coupling, which can shift them with such heavy atoms.", "Stability away from Γ wasn't calculated.", "The remaining notes are on the crystal's structure and ground state.", "The gap in r²SCAN is typically 20 to 30% too narrow, by our tests."], "caution": "Some of these results are doubtful; see the notes after them.", "structure": {"cell": {"a": 7.478, "c": 15.041}, "sites": [["Ca", "4c", 0, 0.5, 0], ["Th", "2a", 0, 0, 0], ["Si", "16k", 0.1674, 0.2479, 0.6474], ["O", "8j", 0.2037, 0.7037, 0.25], ["O", "16k", 0.0485, 0.2463, 0.3733], ["O", "16k", 0.106, 0.2569, 0.9193]], "relaxed_in": "r²SCAN", "starting_structure": "a measured one from the Crystallography Open Database"}, "values": {"lines_allowed_by_symmetry": 55, "strongest_line_cm-1": 1117, "strongest_line_percent_of_area": 12, "strongest_line_efficiency_1e-9_per_cm_per_sr": 11, "total_efficiency_1e-9_per_cm_per_sr": 88, "lines": [{"frequency_cm-1": 71, "symmetry": "E", "area_percent_of_strongest": 15, "kinetic_energy_and_motion": "O 87%"}, {"frequency_cm-1": 75, "symmetry": "B2", "area_percent_of_strongest": "<1", "kinetic_energy_and_motion": "O 98%"}, {"frequency_cm-1": 90, "symmetry": "B1", "area_percent_of_strongest": 1, "kinetic_energy_and_motion": "O 94%"}, {"frequency_cm-1": 105, "symmetry": "B2", "area_percent_of_strongest": 21, "kinetic_energy_and_motion": "O 82%"}, {"frequency_cm-1": 115, "symmetry": "E", "area_percent_of_strongest": 8, "kinetic_energy_and_motion": "Ca 42%, O 27%, Th 20%"}, {"frequency_cm-1": 136, "symmetry": "B1", "area_percent_of_strongest": 38, "kinetic_energy_and_motion": "O 88%"}, {"frequency_cm-1": 153, "symmetry": "E", "area_percent_of_strongest": 11, "kinetic_energy_and_motion": "O 51%, Th 25%, Si 23%"}, {"frequency_cm-1": 157, "symmetry": "E", "area_percent_of_strongest": 45, "kinetic_energy_and_motion": "O 54%, Si 24%, Th 17%"}, {"frequency_cm-1": 165, "symmetry": "A1", "area_percent_of_strongest": 4, "kinetic_energy_and_motion": "O 67%, Si 33%"}, {"frequency_cm-1": 181, "symmetry": "B2", "area_percent_of_strongest": 5, "kinetic_energy_and_motion": "Ca 74%, O 19%"}, {"frequency_cm-1": 182, "symmetry": "B1", "area_percent_of_strongest": "<1", "kinetic_energy_and_motion": "O 62%, Si 38%"}, {"frequency_cm-1": 187, "symmetry": "E", "area_percent_of_strongest": 18, "kinetic_energy_and_motion": "Ca 48%, O 40%"}, {"frequency_cm-1": 238, "symmetry": "E", "area_percent_of_strongest": "<1", "kinetic_energy_and_motion": "O 59%, Ca 38%"}, {"frequency_cm-1": 266, "symmetry": "A1", "area_percent_of_strongest": 79, "kinetic_energy_and_motion": "O 92%"}, {"frequency_cm-1": 274, "symmetry": "B2", "area_percent_of_strongest": 39, "kinetic_energy_and_motion": "O 76%, Si 23%"}, {"frequency_cm-1": 280, "symmetry": "E", "area_percent_of_strongest": 1, "kinetic_energy_and_motion": "O 65%, Ca 27%"}, {"frequency_cm-1": 303, "symmetry": "E", "area_percent_of_strongest": "<1", "kinetic_energy_and_motion": "O 87%"}, {"frequency_cm-1": 310, "symmetry": "B1", "area_percent_of_strongest": 3, "kinetic_energy_and_motion": "O 99%"}, {"frequency_cm-1": 319, "symmetry": "E", "area_percent_of_strongest": 3, "kinetic_energy_and_motion": "O 90%"}, {"frequency_cm-1": 346, "symmetry": "E", "area_percent_of_strongest": 19, "kinetic_energy_and_motion": "O 90%"}, {"frequency_cm-1": 348, "symmetry": "A1", "area_percent_of_strongest": 36, "kinetic_energy_and_motion": "O 83%, Si 17%"}, {"frequency_cm-1": 362, "symmetry": "B2", "area_percent_of_strongest": 6, "kinetic_energy_and_motion": "O 60%, Si 32%"}, {"frequency_cm-1": 366, "symmetry": "A1", "area_percent_of_strongest": 13, "kinetic_energy_and_motion": "O 84%, Si 16%"}, {"frequency_cm-1": 367, "symmetry": "B1", "area_percent_of_strongest": 5, "kinetic_energy_and_motion": "O 53%, Si 47%"}, {"frequency_cm-1": 371, "symmetry": "E", "area_percent_of_strongest": 48, "kinetic_energy_and_motion": "O 89%"}, {"frequency_cm-1": 382, "symmetry": "E", "area_percent_of_strongest": 11, "kinetic_energy_and_motion": "O 84%"}, {"frequency_cm-1": 392, "symmetry": "B2", "area_percent_of_strongest": 64, "kinetic_energy_and_motion": "O 88%"}, {"frequency_cm-1": 401, "symmetry": "B1", "area_percent_of_strongest": "<1", "kinetic_energy_and_motion": "O 64%, Si 36%"}, {"frequency_cm-1": 411, "symmetry": "B2", "area_percent_of_strongest": "<1", "kinetic_energy_and_motion": "O 92%"}, {"frequency_cm-1": 426, "symmetry": "B1", "area_percent_of_strongest": 3, "kinetic_energy_and_motion": "O 79%, Si 21%"}, {"frequency_cm-1": 428, "symmetry": "E", "area_percent_of_strongest": "<1", "kinetic_energy_and_motion": "O 63%, Si 35%"}, {"frequency_cm-1": 430, "symmetry": "A1", "area_percent_of_strongest": 97, "kinetic_energy_and_motion": "O 81%, Si 19%"}, {"frequency_cm-1": 452, "symmetry": "E", "area_percent_of_strongest": "<1", "kinetic_energy_and_motion": "O 66%, Si 32%"}, {"frequency_cm-1": 461, "symmetry": "A1", "area_percent_of_strongest": 2, "kinetic_energy_and_motion": "O 77%, Si 23%"}, {"frequency_cm-1": 488, "symmetry": "E", "area_percent_of_strongest": "<1", "kinetic_energy_and_motion": "O 67%, Si 28%"}, {"frequency_cm-1": 554, "symmetry": "A1", "area_percent_of_strongest": 1, "kinetic_energy_and_motion": "O 59%, Si 41%"}, {"frequency_cm-1": 572, "symmetry": "E", "area_percent_of_strongest": 24, "kinetic_energy_and_motion": "Si 65%, O 35%"}, {"frequency_cm-1": 655, "symmetry": "E", "area_percent_of_strongest": "<1", "kinetic_energy_and_motion": "Si 69%, O 30%"}, {"frequency_cm-1": 657, "symmetry": "B2", "area_percent_of_strongest": 7, "kinetic_energy_and_motion": "Si 77%, O 23%"}, {"frequency_cm-1": 748, "symmetry": "E", "area_percent_of_strongest": 2, "kinetic_energy_and_motion": "Si 89%; stretches Si–O"}, {"frequency_cm-1": 758, "symmetry": "B1", "area_percent_of_strongest": "<1", "kinetic_energy_and_motion": "Si 79%, O 21%; stretches Si–O"}, {"frequency_cm-1": 759, "symmetry": "B2", "area_percent_of_strongest": "<1", "kinetic_energy_and_motion": "Si 80%, O 19%; stretches Si–O"}, {"frequency_cm-1": 792, "symmetry": "A1", "area_percent_of_strongest": 2, "kinetic_energy_and_motion": "Si 85%"}, {"frequency_cm-1": 988, "symmetry": "B1", "area_percent_of_strongest": 13, "kinetic_energy_and_motion": "O 72%, Si 28%; stretches Si–O"}, {"frequency_cm-1": 994, "symmetry": "E", "area_percent_of_strongest": 33, "kinetic_energy_and_motion": "O 63%, Si 37%; stretches Si–O"}, {"frequency_cm-1": 995, "symmetry": "B2", "area_percent_of_strongest": 26, "kinetic_energy_and_motion": "O 59%, Si 41%; stretches Si–O"}, {"frequency_cm-1": 1010, "symmetry": "A1", "area_percent_of_strongest": 5, "kinetic_energy_and_motion": "O 79%, Si 21%; stretches Si–O"}, {"frequency_cm-1": 1013, "symmetry": "E", "area_percent_of_strongest": 18, "kinetic_energy_and_motion": "O 63%, Si 37%; stretches Si–O"}, {"frequency_cm-1": 1048, "symmetry": "E", "area_percent_of_strongest": 2, "kinetic_energy_and_motion": "O 79%, Si 21%; stretches Si–O"}, {"frequency_cm-1": 1052, "symmetry": "B1", "area_percent_of_strongest": "<1", "kinetic_energy_and_motion": "O 82%, Si 18%; stretches Si–O"}, {"frequency_cm-1": 1097, "symmetry": "E", "area_percent_of_strongest": "<1", "kinetic_energy_and_motion": "O 80%, Si 20%; stretches Si–O"}, {"frequency_cm-1": 1103, "symmetry": "B2", "area_percent_of_strongest": 4, "kinetic_energy_and_motion": "O 85%, Si 15%; stretches Si–O"}, {"frequency_cm-1": 1117, "symmetry": "A1", "area_percent_of_strongest": 100, "kinetic_energy_and_motion": "O 63%, Si 37%; stretches Si–O"}, {"frequency_cm-1": 1156, "symmetry": "B1", "area_percent_of_strongest": 2, "kinetic_energy_and_motion": "O 85%; stretches Si–O"}, {"frequency_cm-1": 1181, "symmetry": "E", "area_percent_of_strongest": "<1", "kinetic_energy_and_motion": "O 83%, Si 17%; stretches Si–O"}], "optical_modes_by_where_symmetry_allows_them": {"Raman": "10A1 + 11B1 + 11B2", "infrared": "12A2", "Raman and infrared": "23E"}, "mean_electronic_permittivity": 2.63}, "ground_state": {"method": "r²SCAN", "program": "dft", "energy_above_hull_meV_per_atom": 0, "magnetic_order": "none"}, "notes_on_the_results": {"notes": ["The line at 430 cm⁻¹ is 97% as strong as the strongest, so a small error could make them change places.", "In the vibration at 1117 cm⁻¹, with the largest move of an atom taken as 0.1 Å, the first-order changes of length include −0.04 to +0.16 Å for Si–O (1.59 to 1.64 Å long, and changing most at 1.59), −0.02 to 0.00 Å for Ca–O (2.33 to 2.71 Å long, and changing most at 2.33) and −0.09 Å for Th–O (2.41 Å long).", "For the three strongest lines, the sites with at least 15% of the kinetic energy are: O3 (61%) and Si (37%) in the A1 line at 1117 cm⁻¹; O2 (70%) and Si (19%) in the A1 line at 430 cm⁻¹; O3 (59%) and O2 (24%) in the A1 line at 266 cm⁻¹. An element's sites are numbered in the structure's order.", "Polar modes are given at their transverse frequencies, with only the Raman area that is scattered within about 15 cm⁻¹ of those. Their longitudinal and oblique waves scatter at other frequencies, up to 1297 cm⁻¹, and are left out of the lines, the total and the shares."]}, "run_times": {"this_property": ["r²SCAN DFPT Γ-point phonons, permittivity and Born charges with their ground state (31 atoms, 3×3×3 k-mesh, further k-points of its own for the field's response): 73 s on 16 vCPUs (AMD EPYC).", "r²SCAN DFPT Raman tensors and χ⁽²⁾ with their ground state (31 atoms, 9 k-points, 3×3×3 k-mesh for the density and further k-points of its own for the field's response): 94 s on 16 vCPUs (Intel Xeon).", "Together these used 45 vCPU-minutes."]}}